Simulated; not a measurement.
{"formula": "Sr3CoRhO6", "space_group": "C2/c", "property": "band gap", "method": {"name": "HSE06, without phonons or spin–orbit coupling", "program": "dft", "known_error": "In our tests on 44 magnetic insulators of 3d metals, HSE06 missed the measured gap, mostly an edge of absorption, by 0.7 eV on average, and was usually too wide."}, "notes": ["The least direct gap is taken within one spin.", "An atomic sphere holds only a third to three quarters of a 4d or 5d ion's spin.", "Coordinates of k are in the reciprocal axes of the conventional cell.", "The remaining notes are on the crystal's structure and ground state.", "r²SCAN+U can choose the wrong magnetic order, or give one to a crystal that really has none.", "With a U, an order of the d orbitals can distort a crystal far more than it really does."], "caution": "Some of these results are doubtful; see the notes after them.", "structure": {"cell": {"a": 9.311, "b": 9.628, "c": 6.588, "beta": 93.9}, "sites": [["Sr", "4e", 0, 0.1147, 0.25], ["Sr", "8f", 0.1829, 0.4318, 0.3819], ["Co", "4e", 0, 0.7439, 0.25], ["Rh", "4c", 0.25, 0.25, 0], ["O", "8f", 0.0572, 0.3463, 0.0296], ["O", "8f", 0.1275, 0.0885, 0.908], ["O", "8f", 0.2295, 0.3169, 0.714]], "relaxed_in": "r²SCAN+U (U = 2.3 eV on Co)", "starting_structure": "a guess, made by putting other elements into another crystal's structure, and relaxing or resizing it with learned potentials"}, "values": {"band_gap_eV": 1.72, "gap_type": "indirect", "valence_top_at": "zone-boundary point k = (0, 1, 0)", "conduction_bottom_at": "zone-boundary point k = (0.5, 0.5, −0.5)", "least_direct_gap_eV": 1.77, "least_direct_gap_at": "zone-boundary point k = (0, 1, 0)", "sizes_of_the_largest_moments_within_atomic_spheres_μB": {"Co": 2.66, "Rh": 0.57}}, "ground_state": {"method": "r²SCAN+U", "program": "dft", "energy_above_hull_meV_per_atom": 0, "band_gap_eV": 0.36, "magnetic_order": "ferromagnetic", "kind_of_order_is_decided_in_this_method": false}, "notes_on_the_results": {"notes": ["Both edges belong to the minority spin.", "HSE06 can hold up moments and open a false gap in a compound of a 4d or 5d metal that is really a metal, as many ruthenates and molybdates are.", "The remaining notes are on the crystal's structure and ground state.", "The crystal's relaxation began in space group R-3c with 22 atoms in the primitive cell, and didn't keep that symmetry.", "The magnetic order is undecided, since the lowest states are too close to rank with confidence.", "The ground state leaves out spin–orbit coupling, which is strong on Rh, and can change or remove the moments, and with them the order and any gap."]}, "run_times": {"this_property": ["HSE06 single point with band energies (22 atoms, 30 k-points, bands at 4 k-points, spin-polarised): 81 s on 16 vCPUs (AMD EPYC)."]}}